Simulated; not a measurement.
{"formula": "Sr3MgSi2O8", "space_group": "P-3m1", "property": "pair of antisites", "of": {"defect": "two of Mg, Si and Sr on each other's sites", "charge": 0}, "method": {"name": "r²SCAN supercell, relaxed in a fixed cell", "program": "dft", "known_error": "It wasn't checked against measurement; in our tests larger cells changed it by up to 0.52 eV, and may change it by more where the two atoms aren't neighbours or leave their sites."}, "notes": ["Only the neutral defect was calculated, though in a crystal with a gap a charged one may cost less.", "An element's sites are numbered in the order in which the structure lists them.", "The remaining notes are on the crystal's structure and ground state.", "The gap in r²SCAN is typically 20 to 30% too narrow, by our tests."], "values": {"energy_to_exchange_two_nearby_atoms_eV": null}, "structure": {"cell": {"a": 5.449, "c": 6.925}, "sites": [["Sr", "1a", 0, 0, 0], ["Sr", "2d", "1/3", "2/3", 0.3419], ["Mg", "1b", 0, 0, 0.5], ["Si", "2d", "1/3", "2/3", 0.7775], ["O", "2d", "1/3", "2/3", 0.0075], ["O", "6i", 0.1733, 0.8267, 0.6841]], "relaxed_in": "r²SCAN", "starting_structure": "a calculated one from the Alexandria database"}, "ground_state": {"method": "r²SCAN", "program": "dft", "energy_above_hull_meV_per_atom": 6, "magnetic_order": "none"}, "notes_on_the_results": {"notes": ["Its energy isn't settled. The crystal itself has a lower form, into which the defect lets it relax. With both atoms back on their own sites, the supercell of 112 atoms relaxes to 5 meV per atom under the crystal, or 0.60 eV in all. There O has moved furthest, by 0.40 Å, and to within 0.1 Å the space group is C2/c. In a supercell of 112 atoms that repeats every 10.9 Å, the calculation gave 3.79 eV for the exchange of Mg–Sr2 (3.33 Å). The swap is set against the supercell relaxed without it, which lies 0.60 eV under the undistorted crystal. A lone swap's energy in this crystal may be very different, so nothing here counts as a value. A learned potential (PET-OMat) finds the crystal itself ready to distort, as DFT does, so DFT started from the undistorted crystal. Other minima weren't looked for, and one may be lower.", "The remaining notes are on the crystal's structure and ground state.", "The crystal lies 6 meV per atom above another structure of this formula, one from the Materials Project in space group C2/c."]}, "run_times": {"this_property": ["The learned potential PET-OMat, relaxations of a supercell with an antisite pair (112 atoms, 6 defect positions): 1.7 min on 16 vCPUs (AMD EPYC).", "r²SCAN relaxation in a fixed cell, 8 runs (112 atoms, 9 k-points): from 57 s (8 steps) to 3.8 min (22 steps) on 16 vCPUs (AMD EPYC), summing to 16 min.", "r²SCAN single point, 14 runs (112 atoms): from 45 s to 88 s (both of those: 9 k-points, spin-polarised) on 16 vCPUs, summing to 15 min.", "r²SCAN single point, 2 runs (14 atoms): 8 s (72 k-points) and 8 s (144 k-points) on 4 vCPUs (AMD EPYC).", "Together these used 8.8 vCPU-hours.", "Its runs, timed or not, include those on the perfect crystal."]}}